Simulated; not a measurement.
{"formula": "Ag2CdSnTe3S", "space_group": "Cm", "property": "lattice thermal conductivity", "of": {"temperature_K": 600}, "method": {"name": "the phonons' Boltzmann equation with three-phonon, four-phonon and isotope scattering, and wave-like tunnelling between branches, on forces from r²SCAN+rVV10", "program": "The DFT code, phono3py 4.13 and FourPhonon 1.3, with our own scripts for the force constants", "known_error": "In our tests near 300 K, some in PBEsol, crystals that were too anharmonic for this method or had imaginary modes came out at 0.3 to 4 times the measured value."}, "notes": ["Te and S are ordered here on sites with like surroundings, over which a real sample may mix them at random. The conductivity is the ordered model's. Scattering by disorder is left out, so the disordered alloy's may be several times lower, above all where it mixes unlike masses.", "An element's sites are numbered in the order in which the structure lists them.", "Wavevectors q are in the reciprocal axes of the conventional cell.", "The values leave out spin–orbit coupling.", "The remaining notes are on the crystal's structure and ground state.", "The ground state's two gaps alone don't show whether spin–orbit coupling has inverted the bands.", "r²SCAN+rVV10 puts Cu's and Ag's filled d levels too high, so such a compound's gap is typically 0.6 to 1.1 eV too narrow, and can close."], "caution": "Some of these results are doubtful; see the notes after them.", "structure": {"cell": {"a": 8.717, "b": 8.92, "c": 7.634, "beta": 124.19}, "sites": [["Ag", "4b", 0, 0.2223, 0], ["Cd", "2a", 0.4851, 0, 0.4593], ["Sn", "2a", 0.0106, 0, 0.4704], ["Te", "2a", 0.6248, 0, 0.2001], ["Te", "4b", 0.1201, 0.2478, 0.7316], ["S", "2a", 0.1262, 0, 0.2415]], "relaxed_in": "r²SCAN+rVV10", "starting_structure": "a calculated one from the Open Quantum Materials Database"}, "values": {"conductivity_W_per_m_K": null}, "ground_state": {"method": "r²SCAN+rVV10", "program": "dft", "energy_above_hull_meV_per_atom": 53, "magnetic_order": "none"}, "notes_on_the_results": {"notes": ["The conductivity isn't settled, since in displacements as large as thermal motion's at 600 K the cubic forces are 34.7% of the harmonic ones, and we trust force constants of the lattice at rest only up to 30%. The fitted force constants give no imaginary phonon.", "Its phonons' widths are on average 16.7% of their frequencies, counting none as over 100%, where we trust this perturbation theory only up to 8%. Without four-phonon scattering, whose calculated rates are unsure once they are so high, the mean width would be 8.5%. The solution itself came to 0.38 W/(m K), as a mean over directions. That and the figures below may be far off, and count as no values. In our tests, crystals that were too anharmonic mostly came out at 0.4 to 0.9 times their measured conductivities, but CuI at 4 times. The force constants were fitted to the forces in 178 randomly displaced supercells, without the long-range forces of Born charges, for which the crystal's gap in r²SCAN+rVV10 is too narrow.", "By direction, the solution came to 0.42 W/(m K) along a, 0.39 along b and 0.36 along c, and its principal values are 0.33, 0.39 and 0.42. The lowest lies 4° from the normal to a and b.", "The heat capacity is 1.34 MJ/(m³ K). In displacements as large as classical thermal motion's, the cubic forces are 35% of the harmonic ones. The strongest bonds set that figure, which says little of a loosely held atom. Over all the modes, most of which carry little heat, the phonons' widths are on average 16.7% of their frequencies, and would be 8.5% without four-phonon scattering. Four-phonon collisions make 42% of the scattering of those that carry the heat.", "Half of the heat is carried by phonons below 19 cm⁻¹, and nine tenths below 72, in a spectrum that reaches 313 and whose widest gap runs from 189 to 238. Half is carried by free paths of over 8.9 nm, in modes that hold 0.50% of the heat capacity. Half is carried by phonons that are faster than 1.4 km/s, and half by those that live longer than 5.2 ps. These medians follow whichever modes still carry the heat, so more scattering can raise them.", "By frequency, in steps of 10 cm⁻¹ from zero, the shares of the heat are 24, 28, 12, 8, 6, 5, 5, 6 and 3%, with 3% above 90. By branch, counted from the lowest at each wavevector, the first 6 carry 27, 28, 9, 3, 4 and 5%, and the other 18 together 24%.", "These are the 8 modes with the largest shares of the heat on this mesh of 1,458 wavevectors, each with its number of equivalent wavevectors, its frequency, speed and lifetime, and their joint share: branch 1 at q = (1/9, 1/9, 0), ×4, 9 cm⁻¹, 1.7 km/s, 38 ps, 3.5%; branch 1 at q = (1/9, 1/9, −1/9), ×4, 9 cm⁻¹, 1.7 km/s, 36 ps, 3.1%; branch 2 at q = (0, 1/9, 0), ×2, 7 cm⁻¹, 1.8 km/s, 47 ps, 2.2%; branch 2 at q = (1/9, 0, −1/9), ×2, 7 cm⁻¹, 1.3 km/s, 61 ps, 2.1%; branch 1 at q = (0, 1/9, 0), ×2, 5 cm⁻¹, 1.1 km/s, 110 ps, 2.0%; branch 1 at q = (1/9, 0, −1/9), ×2, 7 cm⁻¹, 1.4 km/s, 55 ps, 2.0%; branch 2 at q = (0, 0, 1/9), ×2, 10 cm⁻¹, 1.6 km/s, 38 ps, 1.9%; branch 1 at q = (1/9, 0, 0), ×2, 6 cm⁻¹, 1.3 km/s, 57 ps, 1.9%. The modes nearest Γ also stand for the longer waves that the mesh misses, so their shares, and those of the lowest frequencies, depend on the mesh. The four-phonon rates are sampled at random, so the lifetime and share of a mode that is scattered mostly that way can be far off.", "It would be 61% higher without four-phonon scattering, the same with one isotope of each element, and the same by relaxation times, which treat every collision as resisting the flow. Tunnelling between modes gives 40% of it, or 0.15 W/(m K), which is left out of the shares of the heat above. Our own correction for the longest sound waves, which phono3py's mesh samples poorly, gives 8% of the conductivity. In grains of 100 nm, whose walls scatter every phonon, it is 0.34 W/(m K), or 89% as much. Of the heat in those grains, tunnelling aside, half is carried below 23 cm⁻¹ and nine tenths below 74, and the lowest three branches carry 57%. With the bulk crystal's tunnelling, the conductivity within such a grain is 0.38 W/(m K) along a, 0.35 along b and 0.32 along c. Tunnelling isn't calculated again for the mean values without four-phonon scattering, with one isotope of each element and in grains, but is held at 0.15 W/(m K).", "By the fitted force constants, the lowest optical mode at Γ is 26 cm⁻¹, with 51% of its kinetic energy on Ag, 31% on Te (18% on Te2 and 13% on Te1) and 14% on Cd; and the lowest mode of the waves that double the cell, at q = (0, 0, 1/2), is 17 cm⁻¹, with 68% of its kinetic energy on Ag and 31% on Te (19% on Te2 and 12% on Te1). Under 40 cm⁻¹ the fit can be off by tens of cm⁻¹, and can hide a weak instability.", "At 600 K its phonons are strongly damped. Heat then also shifts their frequencies, which is left out, and can change the value by a third or more.", "A separate calculation of its harmonic spectrum, by frozen waves, found no imaginary mode at its own wavevectors."]}, "run_times": {"this_property": ["Drawing of randomly displaced supercells: 1 s on 4 vCPUs (Intel Xeon).", "r²SCAN+rVV10 single point, 182 runs: from 19 s (32 atoms, 16 k-points) to 97 s (40 atoms, 60 k-points) on 16 vCPUs (AMD EPYC), summing to 1.7 h.", "phono3py and FourPhonon, phonon Boltzmann transport with three-phonon scattering and randomly sampled four-phonon processes, after a fit of force constants to given forces (8 atoms, 1,458 three-phonon q-points): 5.8 min on 16 vCPUs (Intel Xeon).", "Together these used 29 vCPU-hours."]}}